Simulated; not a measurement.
{"formula": "RhPtAuIn", "space_group": "F-43m", "property": "orbital make-up of the electronic states", "method": {"name": "r²SCAN, with Löwdin's projections of the states", "program": "our DFT code", "known_error": "In our tests on 61 crystals, our DFT code and VASP agreed within 0.05 eV on a centre and 1 point on a share nine times in ten, but another choice of orbitals often changes a share by 10 to 60% of itself, and typically moves a centre by 0.1 eV, or by 0.3 for an early metal's d and 0.7 for a metal's p."}, "notes": ["Our DFT code projects the states on free atoms' orbitals, made orthogonal by Löwdin's method, and our own script averages over energy, so counts and shares are approximate.", "A shell's centre is the mean energy of the middle 80% of its filled states, over all its element's atoms, and its marks are the means around their 10% and 90% points. Its count includes its share of the bonds, so a formally empty shell has one too.", "Energies are from the Fermi level, and states are counted down to −12 eV, or −17 for In 5s and In 5p. A shell may have gaps between its marks, so its centre is a mean and needn't be a level. Weight in a distant band can pull a mark far out, and the centre too.", "Densities of states are of both spins, and are converged to about 5%, except beside narrow peaks and in dips. Those at the Fermi level are averaged over about 0.1 eV, so beside a steep edge they take in its tail.", "The rest of the states lies in shells that aren't named, such as most elements' outer s, or in no orbital, as between the atoms. Most metals' empty p shells aren't projected on, so their neighbours' counts and shares take in part of that weight.", "These states are calculated without spin–orbit coupling, which would split Au 5d, In 5p and Pt 5d."], "values": {"filled_shells": {"Rh 4d": {"electrons_per_atom": 8.5, "centre_eV": -1.79, "lower_mark_eV": -4.7, "upper_mark_eV": -0.5}, "Pt 5d": {"electrons_per_atom": 9.1, "centre_eV": -3.05, "lower_mark_eV": -5.4, "upper_mark_eV": -1.1}, "Au 5d": {"electrons_per_atom": 9.6, "centre_eV": -4.38, "lower_mark_eV": -5.8, "upper_mark_eV": -1.6}, "In 5s": {"electrons_per_atom": 1.2, "centre_eV": -6.44, "lower_mark_eV": -8.6, "upper_mark_eV": -2.2}, "In 5p": {"electrons_per_atom": 2.1, "centre_eV": -4.09, "lower_mark_eV": -6.9, "upper_mark_eV": -1.3}}, "states_at_the_fermi_level_per_eV_per_atom": 0.19, "mean_states_per_eV_per_atom_in_ranges_from_the_fermi_level": {"−1.5 to 0 eV": 0.97, "−0.3 to 0 eV": 0.26, "0 to 0.3 eV": 0.24, "0 to 1.5 eV": 0.36}, "shares_at_the_fermi_level_percent": {"Rh 4d": 42, "In 5p": 16, "Pt 5d": 14, "Au 5d": 12, "In 5s": 3, "the rest": 14}, "states_at_the_fermi_level_per_eV_per_atom_of_its_element": {"Rh 4d": 0.32, "Pt 5d": 0.11, "Au 5d": 0.092, "In 5s": 0.019, "In 5p": 0.13}}, "structure": {"cell": {"a": 6.413}, "sites": [["Rh", "4a", 0, 0, 0], ["Pt", "4b", 0.5, 0.5, 0.5], ["Au", "4c", 0.25, 0.25, 0.25], ["In", "4d", 0.75, 0.75, 0.75]], "relaxed_in": "r²SCAN", "starting_structure": "a calculated one from the Alexandria database"}, "ground_state": {"method": "r²SCAN", "program": "our DFT code", "energy_above_hull_meV_per_atom": 74, "magnetic_order": "none"}, "notes_on_the_results": {"notes": ["Within 1.5 eV of the Fermi level the density of states, per eV and atom and averaged over about 0.1 eV, is highest (1.91) at −0.60 eV. It stays above half of that from −1.03 to −0.38 eV. Within 1.5 eV of the Fermi level it is lowest (0.19) at the Fermi level."]}, "run_times": {"this_property": ["Our DFT code, r²SCAN single point with density of states (4 atoms, 10×10×10 k-mesh, 18×18×18 k-mesh for the density of states): 37 s on 4 vCPUs (Intel Xeon)."]}}